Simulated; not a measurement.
{"formula": "RbNa2NpO5", "space_group": "Immm", "property": "Mössbauer parameters", "of": {"nucleus": "237Np"}, "method": {"name": "r²SCAN", "program": "dft", "known_error": "In our tests its isomer shifts missed 6 measured ones by 6 mm/s on average, of a range of 92."}, "notes": ["The parameters are for atoms at rest. They are calculated with harder PAW data than usual. Velocities are for the γ ray of 59.54 keV. The coupling is eQVzz, for the ground level's tabulated quadrupole moment Q of +3886 mb (Stone, IAEA, INDC(NDS)-0833, 2021).", "The isomer shift is against NpAl₂, from the density at the nucleus by a straight line that is fitted to the measured shifts of 6 sites. So few sites, of which only one is in a metal, make the known error itself unsure. The one of Np(VI) was missed by 16 mm/s when it was left out of the fit. We haven't compared this nucleus's calculated couplings with measured ones.", "Spin–orbit coupling is left out, which can move the gradients at and beside Np. In our tests it moved some heavy elements' by next to nothing, and Bi's in Bi₂Se₃ by over half.", "The remaining notes are on the crystal's structure and ground state.", "Where empty 5f levels set the gap, that in r²SCAN can be far narrower than a hybrid functional's, and we haven't tested it against measurement.", "With spin–orbit coupling a gap in r²SCAN is usually too narrow, so it needn't be nearer the real one than the gap without."], "structure": {"cell": {"a": 4.369, "b": 6.09, "c": 10.736}, "sites": [["Rb", "2a", 0, 0, 0], ["Na", "4j", 0.5, 0, 0.275], ["Np", "2c", 0.5, 0.5, 0], ["O", "2d", 0.5, 0, 0.5], ["O", "8l", 0, 0.2206, 0.3705]], "relaxed_in": "r²SCAN", "starting_structure": "a calculated one from the Alexandria database"}, "values": {"sites": {"Np": {"isomer_shift_mm_per_s": -82, "quadrupole_coupling_mm_per_s": -104.3, "Vzz_1e21_V_per_m2": -53.3, "asymmetry": 0.03, "Vzz_axis": "along a"}}}, "ground_state": {"method": "r²SCAN", "program": "dft", "energy_above_hull_meV_per_atom": 35, "magnetic_order": "none"}, "run_times": {"this_property": ["r²SCAN single point with electric field gradients (9 atoms, 300 k-points, 800 eV cutoff): 53 s on 4 vCPUs (Intel Xeon)."]}}